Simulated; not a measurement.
{"formula": "C13H16N2O4", "space_group": "P-1", "property": "relaxed structure and formation energy", "method": {"name": "r²SCAN+rVV10", "program": "dft", "known_error": "On molecular and organic crystals with hydrogen in our tests, none with a Hubbard U, it put 14 formation energies 0.1 eV per atom below their measured enthalpies, and made volumes 5% too small, on average. Its competing phases and elements may have used any of our builds. Put on one zero, their energies agreed within 0.13 meV per atom in nine of ten, but about one magnetic run in fifty ended in another state."}, "notes": ["The hull is built from a list of measured and predicted phases of these elements, in the same method. Most of those were relaxed by a learned potential and then loosely by DFT, which in a few left the potential's cell as it was.", "The formation energy leaves out zero-point energy, which matters with so much hydrogen, and in our tests those of compounds rich in N–H bonds lay 0.06 to 0.19 eV per atom below their measured enthalpies.", "The cohesive energy is relative to free atoms, and not to free molecules.", "An organic compound can lie far above the hull and still keep, since its bonds change only over high barriers.", "The groups are judged by their atoms' distances, and leave out bonds to metals.", "A label such as C1 counts that element's sites, in the structure's order.", "The formation energy is relative to graphite, H₂ molecules, O₂ molecules and N₂ molecules.", "Our list of phases has no other structure of this formula, so none was compared."], "caution": "Some of these results are doubtful; see the notes after them.", "values": {"formation_energy_eV_per_atom": -0.239, "energy_above_hull_meV_per_atom": 232, "cohesive_energy_eV_per_atom": 4.77, "band_gap_eV": 1.98, "gap_is_direct": true, "least_direct_gap_eV": 1.98, "density_g_per_cm3": 1.41, "volume_Å3_per_atom": 8.9, "magnetic_order": "none", "covalent_groups_of_non_metals_per_formula_unit": {"C13H16N2O4": 1}, "dimensions_of_bonding": 0, "is_polar": false, "nearest_neighbours_Å": {"H–N": 1.03, "C–H": 1.08, "C–O": 1.22, "N–N": 1.29, "C–N": 1.32}, "neighbours": {"C1": "2 H at 1.09 and 1.10 Å (108° apart), 1 O at 1.44 Å and 1 C at 1.51 Å (O–C–C 106°)", "C2": "2 O at 1.22 and 1.34 Å and 1 C at 1.48 Å", "C3, C6, C9 and C12": "1 H at 1.08 to 1.09 Å and 2 C at 1.39 to 1.40 Å (C–C–C 118 to 122°)", "C4 and C5": "1 O at 1.24 to 1.36 Å and 2 C at 1.39 to 1.50 Å", "C7 and C8": "3 H at 1.09 Å and 1 C at 1.50 to 1.51 Å", "C10 and C11": "1 N at 1.32 to 1.40 Å and 2 C at 1.39 to 1.48 Å", "C13": "3 H at 1.09 Å and 1 O at 1.43 Å", "H1, H2, H3, H4, H5, H6, H7, H8, H9, H10, H11, H12, H13, H14 and H16": "1 C at 1.08 to 1.10 Å", "H15": "1 N at 1.03 Å, facing 1 O at 1.76 Å (N–H···O 131°)", "O1 and O2": "2 C at 1.34 to 1.44 Å (116 to 118° apart)", "O3 and O4": "1 C at 1.22 to 1.24 Å", "N1": "1 N at 1.29 Å and 1 C at 1.32 Å (N–N–C 122°)", "N2": "1 H at 1.03 Å, 1 N at 1.29 Å and 1 C at 1.40 Å (N–N–C 120°)"}, "lowest_mixture_of_other_formulas": [{"formula": "NH3·H2O", "space_group": "Pbca", "share_of_atoms": 0.4, "formation_energy_eV_per_atom": -0.675}, {"formula": "C", "share_of_atoms": 0.357}, {"formula": "H2O", "space_group": "R-3", "share_of_atoms": 0.171, "formation_energy_eV_per_atom": -1.067, "structure_is_from": "the Materials Project"}, {"formula": "CH4", "space_group": "I-43m", "share_of_atoms": 0.071, "formation_energy_eV_per_atom": -0.258, "structure_is_from": "the Materials Project"}], "energy_above_that_mixture_meV_per_atom": 232}, "structure": {"cell": {"a": 5.623, "b": 7.129, "c": 16.394, "alpha": 80.56, "beta": 91.27, "gamma": 74.48}, "sites": [["C", "2i", 0.0102, 0.3086, 0.4079], ["C", "2i", 0.027, 0.4213, 0.2653], ["C", "2i", 0.0425, 0.8908, 0.8909], ["C", "2i", 0.0932, 0.8895, 0.2686], ["C", "2i", 0.0909, 0.5385, 0.1125], ["C", "2i", 0.1421, 0.9799, 0.7487], ["C", "2i", 0.1677, 0.329, 0.9024], ["C", "2i", 0.1823, 0.1726, 0.4776], ["C", "2i", 0.1893, 0.9759, 0.1277], ["C", "2i", 0.1822, 0.4161, 0.1938], ["C", "2i", 0.207, 0.87, 0.828], ["C", "2i", 0.2617, 0.8656, 0.207], ["C", "2i", 0.3872, 0.6687, 0.3712], ["H", "2i", 0.055, 0.5396, 0.5805], ["H", "2i", 0.0982, 0.802, 0.9521], ["H", "2i", 0.0906, 0.168, 0.5356], ["H", "2i", 0.152, 0.7424, 0.6045], ["H", "2i", 0.2027, 0.2275, 0.8583], ["H", "2i", 0.1927, 0.249, 0.9659], ["H", "2i", 0.2719, 0.9623, 0.7009], ["H", "2i", 0.242, 0.0232, 0.4638], ["H", "2i", 0.3017, 0.415, 0.8927], ["H", "2i", 0.3187, 0.9561, 0.0796], ["H", "2i", 0.3464, 0.2236, 0.4859], ["H", "2i", 0.3879, 0.6121, 0.4372], ["H", "2i", 0.4442, 0.7628, 0.2201], ["H", "2i", 0.4362, 0.5461, 0.3372], ["H", "2i", 0.4936, 0.6528, 0.9057], ["H", "2i", 0.5214, 0.7549, 0.3608], ["O", "2i", 0.1417, 0.7903, 0.3477], ["O", "2i", 0.1504, 0.31, 0.3355], ["O", "2i", 0.1893, 0.4852, 0.7373], ["O", "2i", 0.233, 0.5327, 0.0555], ["N", "2i", 0.4054, 0.292, 0.2098], ["N", "2i", 0.4399, 0.7346, 0.8472]], "relaxed_in": "r²SCAN+rVV10", "before_relaxation": {"source": "a measured one from the Crystallography Open Database", "space_group": "P-1", "cell": {"a": 5.78, "b": 7.469, "c": 16.984, "alpha": 77.96, "beta": 89.39, "gamma": 72.55}, "sites": [["C", "2i", 0.0175, 0.3139, 0.4047], ["C", "2i", 0.0353, 0.4262, 0.2651], ["C", "2i", 0.044, 0.8838, 0.8863], ["C", "2i", 0.0931, 0.9019, 0.2692], ["C", "2i", 0.0984, 0.5402, 0.1148], ["C", "2i", 0.1394, 0.9707, 0.7477], ["C", "2i", 0.158, 0.3297, 0.9012], ["C", "2i", 0.1857, 0.1891, 0.4723], ["C", "2i", 0.1857, 0.9852, 0.1321], ["C", "2i", 0.1888, 0.4197, 0.1949], ["C", "2i", 0.205, 0.8639, 0.8251], ["C", "2i", 0.2578, 0.8775, 0.2093], ["C", "2i", 0.3843, 0.6869, 0.3705], ["H", "2i", 0.0475, 0.5571, 0.5859], ["H", "2i", 0.0893, 0.811, 0.9383], ["H", "2i", 0.099, 0.1788, 0.5207], ["H", "2i", 0.1166, 0.7359, 0.6014], ["H", "2i", 0.1853, 0.2337, 0.8695], ["H", "2i", 0.1847, 0.2685, 0.9574], ["H", "2i", 0.2495, 0.9574, 0.7073], ["H", "2i", 0.2545, 0.0638, 0.4609], ["H", "2i", 0.2683, 0.4037, 0.8871], ["H", "2i", 0.2943, 0.9695, 0.0915], ["H", "2i", 0.3132, 0.2433, 0.4792], ["H", "2i", 0.3949, 0.6261, 0.4266], ["H", "2i", 0.4129, 0.7907, 0.2208], ["H", "2i", 0.4297, 0.5904, 0.3389], ["H", "2i", 0.483, 0.659, 0.8933], ["H", "2i", 0.492, 0.7643, 0.3616], ["O", "2i", 0.1429, 0.8048, 0.3475], ["O", "2i", 0.1556, 0.316, 0.3332], ["O", "2i", 0.1755, 0.4819, 0.7374], ["O", "2i", 0.2371, 0.5342, 0.0594], ["N", "2i", 0.4082, 0.2965, 0.2111], ["N", "2i", 0.4368, 0.7289, 0.8449]]}}, "measured": ["Measured at an unlisted temperature: a = 5.780 Å, b = 7.469 Å, c = 16.984 Å, α = 77.96°, β = 89.39° and γ = 72.55° (Fun et al., Acta Crystallographica E, 2011; COD 2231904). The relaxed volume is 8.8% smaller. In the measured cell, the relaxed fractional coordinates put every atom but H within 0.15 Å of its measured place, and every H within 0.33 Å. A measured place of H is often rough, above all where it was found with X-rays, which hardly see H and put it too near the atom that it is bonded to."], "notes_on_the_results": {"notes": ["DFT reaches this structure both by itself and after a learned potential has taken the relaxation's first steps. No distortion of lower symmetry was looked for, except any that an order of spins or orbitals brings, so the crystal may be unstable against one.", "Its volume ends 9% smaller than in the measured structure from which it began. The calculation leaves out thermal and zero-point expansion.", "The strongest bonds, judged by their lengths, form separate C₁₃H₁₆O₄N₂ groups, and the shortest contact between those is H–H at 2.21 Å. Between atoms other than H it is C–O at 3.08 Å.", "No moments survive from a start with parallel spins.", "The band gap is direct, at the zone-boundary point k = (0, 0.5, 0.5). The conduction bands are as low at a point near k = (−0.08, 0.38, 0.51), to within 0.01 eV. Here k is in the reciprocal axes of the conventional cell.", "In our tests on crystals of molecules, so narrow a gap in r²SCAN+rVV10 was typically 25 to 40% narrower than HSE06's, which may itself be too narrow."]}, "run_times": {"relaxation_and_ground_state": ["The learned potential PET-MAD, first guess at the structure, which DFT may not use (70 atoms): 54 s on 4 vCPUs (AMD EPYC).", "r²SCAN+rVV10 single point, 2 runs (70 atoms, 18 k-points, spin-polarised): 34 to 35 s each on 16 vCPUs (Intel Xeon).", "r²SCAN+rVV10 relaxation, 5 runs (70 atoms): from 11 s (12 k-points, 2 steps) to 41 s (12 k-points, 14 steps) on 16 vCPUs, summing to 2.1 min.", "r²SCAN+rVV10 single point with band energies, 2 runs (70 atoms, 18 k-points): 24 s (bands at 37 k-points) and 35 s (bands at 66 k-points) on 16 vCPUs (Intel Xeon).", "Together these used 72 vCPU-minutes."]}}